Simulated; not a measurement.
{"formula": "RbLiSe", "space_group": "P4/nmm", "property": "large polarons", "method": {"name": "r²SCAN+rVV10, by Fröhlich's model and Feynman's solution of it, from the band masses, the Born charges and the vibrations at Γ, with the response to a field in r²SCAN", "program": "dft", "known_error": "In our tests on six simple semiconductors and halides, the electrons' coupling lay within 20% of the value that follows from measurements in five (listed by Devreese, arXiv:cond-mat/0004497) and was half of it in CuCl (whose measured phonon we took from memory), and holes, edges of d or f bands and compounds of Pb, Bi or Po weren't tested."}, "notes": ["Spin–orbit coupling is left out. Where an edge is made of the levels of Se, other than s levels, it can change that carrier's mass severalfold, and the other values change with the mass.", "Masses are in electron masses, at the polar phonons' energy from each band edge, and α is the Fröhlich coupling. The model leaves out short-range forces, which can trap a carrier whatever its α.", "The remaining notes are on the crystal's structure and ground state.", "The gap in r²SCAN+rVV10 is typically 20 to 30% too narrow, by our tests."], "caution": "The crystal's structure or ground state is in some doubt; see the notes after the results.", "structure": {"origin_choice": 2, "cell": {"a": 4.577, "c": 7.442}, "sites": [["Rb", "2c", 0.25, 0.25, 0.3417], ["Li", "2a", 0.75, 0.25, 0], ["Se", "2c", 0.25, 0.25, 0.8187]], "relaxed_in": "r²SCAN+rVV10", "starting_structure": "a calculated one from the Materials Project"}, "values": {"electron_frohlich_coupling": 1.68, "electron_polaron_binding_meV": 44, "electron_polaron_mass_m_e": 0.39, "hole_frohlich_coupling": 3.69, "hole_polaron_binding_meV": 98, "hole_polaron_mass_m_e": 3.5, "mean_longitudinal_polar_phonon_meV": 26}, "ground_state": {"method": "r²SCAN+rVV10", "program": "dft", "energy_above_hull_meV_per_atom": 0, "magnetic_order": "none"}, "notes_on_the_results": {"notes": ["ε∞ is 3.78 and ε₀ is 7.64, and 1/ε∞ − 1/ε₀, as a mean over directions, is 0.134. The longitudinal polar modes that screen most lie between 14 and 45 meV. One mean stands for them only roughly.", "Electrons, at Γ: the conductivity mass is 0.28, and α uses ⟨√m⟩² = 0.28. Summed over the polar modes, α is 1.68, and with a mean phonon of 26 meV the length √(ħ/2mω) is 22.9 Å. The polaron is bound by 44.3 meV, and its mass is 0.39.", "Holes, at Z: the conductivity mass is 1.3, and α uses ⟨√m⟩² = 1.3, over 2 bands. Summed over the polar modes, α is 3.69, and with a mean phonon of 25 meV the length √(ħ/2mω) is 10.7 Å. The polaron is bound by 97.5 meV, and its mass is 3.5. With the band's anisotropy, the coupling is taken to add to the polaron's mass as α = 4.24 would in a round band. The bands' mixing, which is left out, would make the polaron heavier. By direction and band, the masses run from about 0.43 to 5.3 or more, so one mass stands for them only roughly.", "The remaining notes are on the crystal's structure and ground state.", "Learned potentials relaxed some other structures of this formula and put them higher, and DFT didn't calculate them, so one may still be lower."]}, "run_times": {"this_property": ["r²SCAN+rVV10 finite-difference Γ-point phonons with their ground state (6 atoms, 75 k-points): 16 s on 16 vCPUs (AMD EPYC).", "r²SCAN DFPT permittivity and Born charges with their ground state (6 atoms, 75 k-points, further k-points of its own for the field's response): 15 s on 4 vCPUs (AMD EPYC).", "r²SCAN+rVV10 single point with band energies, 4 runs (6 atoms, 75 k-points): from 5 s (bands at 5 k-points) to 7 s (bands at 49 k-points) on 4 vCPUs (AMD EPYC), summing to 24 s.", "Together these used 6.9 vCPU-minutes."]}}